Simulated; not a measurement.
{"material": "amorphous Si₆₃Ca₃₇ oxynitride with 40% N", "family": "silicate glasses and oxynitrides", "design": {"base": "Si", "second": "Ca", "second_percent": 37, "third": null, "third_percent": 0, "fourth": null, "fourth_percent": 0, "nitrogen": 40}, "nominal_atomic_percent": {"Ca": 15.69, "N": 23.04, "O": 34.56, "Si": 26.71}, "method": "One cell of this glass, which learned potentials quenched from the melt and DFT then relaxed. One cell's values scatter about the glass's. Springs kept the hot anions from pairing. So fast a quench leaves more disorder than a real glass has, and the composition may really crystallise or unmix. VASP then calculated the cells in r²SCAN+rVV10 at one k-point, without spin. A cell counts as relaxed if no force is over 0.15 eV/Å. A learned potential proposes how the ions follow a strain or a field, and directions in which it slides are pinned. That can leave one cell's modulus a fifth too high. The moduli are Voigt's averages, an upper bound. Neighbours are counted within 1.32 times the cation's usual distance to its three nearest anions, and their means are over the cations. The mean bond length averages each kind of bond's median. The formation energy is from the elements' crystals and molecules, whose runs had their own cutoff and k-meshes, with no correction. The electrons' responses are plain r²SCAN's. The spectrum is of independent electrons on a finer mesh, with the empty bands raised by HSE06's shift. Tauc's line is fitted where α is 30,000 to 200,000 per cm, and no gap is given where it ends well below the cells' lowest transitions. The index is at 633 nm, from ε∞ in a finite field, with that spectrum's dispersion.", "check_against_measurements": {"summary": "Against measurements on dense films and bulk glasses of oxides and oxynitrides, this method's mean error, and its root-mean-square error in a change, were: density 1% low and 5% (45 cases); Young's modulus 18% low and 21% (29 cases); index 1% high and 3% (34 cases); dielectric constant κ 3% low and 37% (76 cases); Tauc gap 13% low and 23% (31 cases, and 1 with no value). Over amorphous materials of all sorts, they were 1% high and 2% for 50 bond lengths, and 1% high and 13% for 53 coordination numbers. No formation energy or thermal conductivity was compared.", "properties": {"density": {"bar": "met", "least_change_taken_as_resolved": "12%"}, "Young's modulus": {"bar": "missed, with an error in a change of 21% (23% among films), against a bar of 11% and 64% for predicting no change", "least_change_taken_as_resolved": "26%"}, "refractive index": {"bar": "missed, with an error in a change of 4.1% among films, against a bar of 3.5% and 19% for predicting no change", "least_change_taken_as_resolved": "7%"}, "dielectric constant κ": {"bar": "missed, with an error in a change of 37% (45% among films), against a bar of 15% and 90% for predicting no change", "least_change_taken_as_resolved": "57%"}, "Tauc gap": {"bar": "missed, with an error in a change of 23%, against a bar of 9% and 39% for predicting no change", "least_change_taken_as_resolved": "26%"}, "mean bond length": {"bar": "missed, with an error in a change of 2.7% among films, against a bar of 2% and 22% for predicting no change", "least_change_taken_as_resolved": "4%"}, "mean coordination number": {"bar": "missed, with an error in a change of 13% (15% among films), against a bar of 10% and 69% for predicting no change", "least_change_taken_as_resolved": "17%"}}}, "atoms_in_the_cell": {"Ca": 16, "N": 24, "O": 36, "Si": 28}, "density_g_per_cm3": 2.909, "youngs_modulus_gpa": 122.082, "mean_coordination": 4.864, "mean_bond_length_angstrom": 2.058, "formation_energy_ev_per_atom": -2.393, "static_dielectric_constant": 10.081, "refractive_index": 1.799, "tauc_gap_ev": 5.097, "bulk_modulus_gpa": 85.139, "shear_modulus_gpa": 48.406, "electronic_dielectric_constant": 3.161, "hse06_gap_between_levels_at_gamma_ev": 4.704, "failures": [], "structure_from_the_learned_potential": {"cubic_cell_side_angstrom": 11.029, "positions_angstrom": {"Ca": [[7.942, 7.133, 5.183], [1.257, 1.127, 6.96], [3.069, 4.397, 2.934], [4.585, 0.24, 1.043], [8.279, 4.589, 8.752], [8.325, 9.029, 2.167], [10.507, 7.686, 9.839], [4.614, 7.278, 5.021], [5.238, 9.759, 8.037], [10.243, 3.713, 0.912], [0.269, 9.078, 4.39], [5.92, 1.733, 4.221], [0.928, 1.254, 3.272], [10.743, 3.727, 5.331], [6.932, 4.561, 1.431], [2.312, 5.508, 10.998]], "N": [[1.17, 0.779, 9.382], [4.608, 3.702, 4.65], [0.96, 9.46, 10.858], [3.097, 1.764, 10.556], [6.979, 6.525, 9.179], [3.6, 10.037, 10.129], [3.638, 6.654, 2.702], [10.852, 9.653, 8.278], [5.746, 2.411, 0.294], [10.603, 5.681, 8.689], [2.451, 5.238, 8.402], [3.39, 0.286, 7.827], [5.145, 5.181, 7.192], [0.869, 5.949, 2.106], [1.579, 8.727, 2.415], [0.391, 1.629, 0.907], [9.695, 10.839, 10.535], [5.905, 6.753, 0.81], [0.908, 3.681, 10.166], [10.429, 10.361, 2.202], [2.711, 7.518, 6.702], [7.593, 8.867, 10.834], [5.879, 0.889, 6.902], [3.512, 2.922, 7.042]], "O": [[7.02, 2.654, 8.705], [8.914, 5.303, 6.553], [1.913, 2.874, 4.586], [8.536, 1.479, 6.913], [4.869, 9.018, 1.897], [9.292, 10.115, 5.954], [3.298, 7.657, 0.339], [10.276, 7.911, 1.083], [8.766, 1.312, 1.636], [4.319, 9.629, 4.401], [9.145, 5.59, 1.545], [7.347, 3.051, 3.023], [6.127, 10.979, 2.843], [1.665, 7.239, 4.388], [7.176, 0.518, 10.179], [6.059, 7.788, 6.856], [6.655, 8.518, 3.823], [10.044, 2.911, 3.261], [6.37, 5.704, 4.826], [8.24, 3.274, 10.761], [10.668, 1.314, 5.424], [3.625, 4.008, 0.905], [1.926, 7.682, 9.37], [0.539, 3.397, 7.398], [9.686, 7.387, 3.503], [9.447, 7.777, 7.073], [2.562, 5.077, 5.468], [1.753, 10.649, 4.903], [3.196, 0.546, 2.852], [8.149, 9.834, 8.377], [3.882, 1.02, 5.28], [4.485, 3.892, 9.477], [4.393, 7.205, 8.783], [0.258, 6.102, 6.075], [8.346, 1.016, 4.289], [6.853, 3.31, 6.155]], "Si": [[10.112, 0.556, 1.049], [1.321, 2.075, 10.58], [7.077, 2.186, 10.344], [9.216, 0.732, 5.64], [4.271, 3.005, 10.842], [10.266, 6.584, 2.167], [1.978, 7.151, 2.757], [0.368, 9.189, 1.426], [8.644, 2.137, 3.059], [0.808, 4.413, 8.627], [3.886, 4.283, 8.04], [4.51, 7.451, 1.482], [3.134, 3.505, 5.451], [6.782, 7.415, 10.59], [5.565, 9.564, 3.289], [0.138, 10.496, 9.681], [5.759, 6.645, 7.98], [5.764, 4.48, 5.651], [2.85, 6.93, 8.23], [10.081, 6.211, 7.168], [9.459, 9.408, 7.46], [1.823, 6.481, 5.789], [3.216, 10.894, 4.304], [7.019, 2.031, 7.195], [2.922, 0.413, 9.429], [4.251, 1.311, 6.87], [2.538, 8.813, 10.48], [8.156, 10.246, 10.006]]}}, "structure_relaxed_by_dft": {"cubic_cell_side_angstrom": 11.012, "positions_angstrom": {"Ca": [[7.926, 7.127, 5.185], [1.272, 1.139, 6.93], [3.032, 4.39, 2.934], [4.6, 0.238, 1.033], [8.289, 4.574, 8.754], [8.308, 8.989, 2.166], [10.535, 7.68, 9.806], [4.608, 7.258, 5.016], [5.244, 9.74, 8.019], [10.23, 3.711, 0.923], [0.251, 9.068, 4.377], [5.905, 1.734, 4.217], [0.921, 1.259, 3.27], [10.701, 3.737, 5.323], [6.914, 4.559, 1.445], [2.307, 5.507, 10.964]], "N": [[1.169, 0.786, 9.354], [4.6, 3.697, 4.643], [0.953, 9.442, 10.827], [3.094, 1.761, 10.54], [6.986, 6.511, 9.171], [3.602, 10.022, 10.118], [3.64, 6.639, 2.707], [10.828, 9.631, 8.256], [5.736, 2.424, 0.312], [10.603, 5.674, 8.674], [2.455, 5.226, 8.384], [3.395, 0.275, 7.818], [5.149, 5.165, 7.179], [0.869, 5.928, 2.112], [1.576, 8.713, 2.405], [0.391, 1.63, 0.905], [9.675, 10.846, 10.505], [5.905, 6.731, 0.816], [0.908, 3.68, 10.152], [10.399, 10.339, 2.195], [2.717, 7.522, 6.699], [7.558, 8.874, 10.827], [5.879, 0.886, 6.879], [3.502, 2.911, 7.035]], "O": [[6.999, 2.662, 8.693], [8.909, 5.272, 6.541], [1.899, 2.875, 4.589], [8.54, 1.474, 6.927], [4.867, 9.0, 1.889], [9.254, 10.091, 5.94], [3.298, 7.636, 0.345], [10.264, 7.888, 1.072], [8.748, 1.32, 1.636], [4.306, 9.607, 4.39], [9.12, 5.579, 1.549], [7.32, 3.056, 3.028], [6.123, 10.965, 2.84], [1.669, 7.247, 4.381], [7.151, 0.529, 10.164], [6.065, 7.768, 6.841], [6.645, 8.495, 3.818], [10.021, 2.914, 3.263], [6.37, 5.698, 4.808], [8.232, 3.273, 10.749], [10.655, 1.303, 5.409], [3.585, 3.999, 0.91], [1.93, 7.654, 9.37], [0.54, 3.383, 7.38], [9.669, 7.38, 3.5], [9.409, 7.754, 7.065], [2.568, 5.085, 5.451], [1.742, 10.629, 4.886], [3.195, 0.549, 2.835], [8.118, 9.824, 8.364], [3.87, 1.013, 5.269], [4.477, 3.894, 9.474], [4.404, 7.186, 8.778], [0.258, 6.103, 6.061], [8.318, 1.025, 4.295], [6.857, 3.3, 6.127]], "Si": [[10.091, 0.557, 1.045], [1.322, 2.071, 10.56], [7.057, 2.194, 10.331], [9.198, 0.726, 5.639], [4.257, 3.003, 10.835], [10.251, 6.568, 2.168], [1.981, 7.142, 2.755], [0.366, 9.176, 1.416], [8.618, 2.139, 3.06], [0.815, 4.402, 8.607], [3.889, 4.272, 8.027], [4.511, 7.427, 1.483], [3.129, 3.506, 5.449], [6.774, 7.408, 10.578], [5.557, 9.546, 3.284], [0.133, 10.488, 9.651], [5.769, 6.625, 7.969], [5.764, 4.472, 5.633], [2.859, 6.918, 8.22], [10.065, 6.198, 7.157], [9.425, 9.382, 7.449], [1.823, 6.487, 5.784], [3.208, 10.874, 4.289], [7.015, 2.031, 7.18], [2.919, 0.409, 9.413], [4.252, 1.3, 6.858], [2.541, 8.8, 10.475], [8.135, 10.243, 9.995]]}}, "run_times": ["melt and quench on the learned potential PET-MAD-S 1.6 (with VASP's single points, to correct its pressure), 6 runs (97 to 104 atoms): 3,815 to 12,398 s each on 4 vCPUs (AMD EPYC, Intel Xeon).", "r²SCAN+rVV10 relaxation in VASP, 6 runs (97 to 104 atoms): 330 to 1,163 s each on 16 vCPUs (AMD EPYC, Intel Xeon).", "r²SCAN response to a field in VASP, 4 runs (97 to 104 atoms): 1,301 to 1,856 s each on 16 vCPUs (AMD EPYC).", "r²SCAN+rVV10 force constants in VASP, 4 runs (97 to 104 atoms): 461 to 786 s each on 16 vCPUs (AMD EPYC, Intel Xeon).", "r²SCAN+rVV10 elastic constants in VASP, 6 runs (97 to 104 atoms): 627 to 1,909 s each on 16 vCPUs (AMD EPYC, Intel Xeon).", "HSE06 levels in VASP, 4 runs (97 to 104 atoms): 148 to 250 s each on 16 vCPUs (AMD EPYC, Intel Xeon).", "r²SCAN optical spectrum in VASP, 4 runs (97 to 104 atoms): 697 to 888 s each on 16 vCPUs (AMD EPYC, Intel Xeon)."]}